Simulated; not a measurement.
{"formula": "NbSe3", "space_group": "P2_1/m", "property": "the elastic constants, and the bulk, shear and Young's moduli", "method": {"name": "small strains, starting from the crystal as relaxed in PBE", "program": "our DFT code", "run_in": "PBE", "as_run": ["Our DFT code strained the relaxed crystal, in PBE."], "by_quantity": ["bulk modulus: PBE, Hill's mean"], "in_general": "The cell is strained slightly along each independent direction, its atoms are relaxed, and the elastic constants are read from the stresses, in the ground state's own method and magnetic order. The moduli are Hill's means for a dense polycrystal at 0 K. They say how a perfect crystal gives at first, and nothing of when it yields or breaks. Our DFT code, VASP or ABINIT gives the forces and stresses, and our own scripts fit the constants to them. Outside our DFT code they also relax the atoms, and they correct VASP's stress for its cutoff."}, "notes": ["Our DFT code strained the relaxed crystal, in PBE."], "caution": "Some of these results are doubtful; see the notes after them.", "structure": {"cell": {"a": 10.83, "b": 3.508, "c": 16.081, "beta": 111.13}, "sites": [["Nb", "2e", 0.0302, 0.25, 0.3846], ["Nb", "2e", 0.345, 0.25, 0.0372], ["Nb", "2e", 0.3742, 0.25, 0.7111], ["Se", "2e", 0.1186, 0.25, 0.5688], ["Se", "2e", 0.4278, 0.25, 0.2197], ["Se", "2e", 0.4581, 0.25, 0.9073], ["Se", "2e", 0.6015, 0.25, 0.4051], ["Se", "2e", 0.7706, 0.25, 0.5786], ["Se", "2e", 0.7826, 0.25, 0.2506], ["Se", "2e", 0.8164, 0.25, 0.0761], ["Se", "2e", 0.8141, 0.25, 0.9261], ["Se", "2e", 0.9449, 0.25, 0.7323]], "relaxed_in": "PBE", "starting_structure": "a measured one from the Crystallography Open Database"}, "values": {"bulk_modulus_in_GPa": 17, "shear_modulus_in_GPa": 11, "Young's_modulus_in_GPa": 28}, "notes_on_the_results": {"notes": ["Elastic constants in GPa (atoms relaxed under strains of about 2%, x along a and y in the plane of a and b): C₁₁ = 7.3, C₁₂ = 3.6, C₁₃ = 9.3, C₂₂ = 127, C₂₃ = 14.2, C₃₃ = 64.3, C₄₄ = 27.2, C₅₅ = 10.1, C₆₆ = 4.3, C₁₅ = 2.6, C₂₅ = 4.3, C₃₅ = 19.2, C₄₆ = 9.6.", "A polycrystal, by Hill's mean: bulk modulus 17.2 GPa, shear modulus 11.3 GPa, Young's modulus 27.7 GPa, Poisson's ratio 0.23. The crystal is so anisotropic that the mean is only a rough guide, since Reuss's and Voigt's bounds put the bulk modulus between 6.3 and 28.0 GPa and the shear modulus between 2.8 and 19.7 GPa.", "A strain moves atoms by up to 0.17 Å, so a constant may depend on the strain's size."]}, "run_times": {"this_calculation": ["Our DFT code, PBE relaxation in a fixed cell for the elastic constants, 19 runs (24 atoms, 300 k-points): from 3.2 min (5 steps) to 41 min (11 steps) on 16 vCPUs, summing to 3.4 h.", "Our DFT code, PBE single point for the elastic constants (24 atoms, 300 k-points): 43 s on 16 vCPUs (AMD EPYC).", "Together these used 55 vCPU-hours."]}}